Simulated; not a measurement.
{"formula": "AgAu5Sb6", "space_group": "C2/m", "property": "electric field gradients and quadrupole couplings", "method": {"name": "r²SCAN", "program": "dft", "known_error": "These runs use's own PAW data, which differ from the ground state's."}, "notes": ["The gradients are for atoms at rest. Vzz is the tensor's principal value of largest size. A coupling is the size of eQVzz/h, for the isotope's tabulated quadrupole moment Q (Stone, IAEA, INDC(NDS)-0833, 2021). A site's number counts its element's sites in the structure's order.", "Spin–orbit coupling is left out, which can move the gradients at and beside Au and Sb. In our tests it moved some heavy elements' by next to nothing, and Bi's in Bi₂Se₃ by over half."], "caution": "Some of these results are doubtful; see the notes after them.", "values": {"sites": {"Ag": {"Vzz_1e21_V_per_m2": 0.89, "asymmetry": 0.25}, "Au1": {"Vzz_1e21_V_per_m2": -9.06, "asymmetry": 0.14, "Vzz_axis": "towards a neighbouring Sb", "isotope": "197Au", "quadrupole_coupling_size_MHz": 120, "highest_NQR_line_MHz": 60.1}, "Au2": {"Vzz_1e21_V_per_m2": -2.11, "asymmetry": 0.59, "Vzz_axis": "towards a neighbouring Sb", "isotope": "197Au", "quadrupole_coupling_size_MHz": 27.9, "highest_NQR_line_MHz": 14.7}, "Au3": {"Vzz_1e21_V_per_m2": 5.28, "asymmetry": 0.04, "Vzz_axis": "towards a neighbouring Sb", "isotope": "197Au", "quadrupole_coupling_size_MHz": 69.9, "highest_NQR_line_MHz": 34.9}, "Sb1": {"Vzz_1e21_V_per_m2": -5.19, "asymmetry": 0.26, "isotope": "121Sb", "quadrupole_coupling_size_MHz": 68.2, "highest_NQR_line_MHz": 20.2}, "Sb2": {"Vzz_1e21_V_per_m2": -6.53, "asymmetry": 0.31, "isotope": "121Sb", "quadrupole_coupling_size_MHz": 85.8, "highest_NQR_line_MHz": 25.3}}}, "structure": {"cell": {"a": 7.041, "b": 12.097, "c": 6.967, "beta": 109.52}, "sites": [["Ag", "2a", 0, 0, 0], ["Au", "2d", 0, 0.5, 0.5], ["Au", "4g", 0, 0.3336, 0], ["Au", "4h", 0, 0.1673, 0.5], ["Sb", "4i", 0.2528, 0, 0.7369], ["Sb", "8j", 0.2441, 0.3305, 0.7473]], "relaxed_in": "r²SCAN", "starting_structure": "a calculated one from the Alexandria database"}, "ground_state": {"method": "r²SCAN", "program": "dft", "energy_above_hull_meV_per_atom": 80, "magnetic_order": "none"}, "notes_on_the_results": {"notes": ["At Au1, a coarser mesh of k-points changes the gradient by 7%.", "By Löwdin's projections in the DFT code, Au1's d orbitals hold 9.59 electrons, and dxy + dx²−y² − (dxz + dyz)/2 − dz² is +0.03, with z along the axis of Vzz; Au2's d orbitals hold 9.62 electrons, and dxy + dx²−y² − (dxz + dyz)/2 − dz² is +0.01, with z along the axis of Vzz; Au3's d orbitals hold 9.60 electrons, and dxy + dx²−y² − (dxz + dyz)/2 − dz² is −0.03, with z along the axis of Vzz. These counts move charge from anions to cations, so they compare only between sites with like neighbours, and to about 0.03 electron. A positive imbalance makes Vzz more positive, but uneven p orbitals, which aren't counted, often outweigh it.", "The gradient at Au1, Au2 and Au3 is less sure than the known error says. Those of linear gold(I) were 11 to 38% too small, and those of square-planar gold(III) up to 1.9 mm/s off, most of all where the measured one is near zero.", "At Ag, Sb1 and Sb2, a coarser mesh of k-points may change the gradient by up to a quarter, or by 0.04 × 10²¹ V/m² where it is small."]}, "run_times": {"this_property": ["r²SCAN single point with electric field gradients (12 atoms, 9×9×9 k-mesh): 49 s on 16 vCPUs (Intel Xeon).", "r²SCAN single point with electric field gradients on a coarser k-mesh as a check (12 atoms, 288 k-points): 33 s on 4 vCPUs (Intel Xeon).", "r²SCAN single point (12 atoms, 7×7×7 k-mesh): 28 s on 16 vCPUs (Intel Xeon).", "Together these used 23 vCPU-minutes."]}}